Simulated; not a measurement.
{"formula": "Rb4La3CeS8", "space_group": "R-3m", "property": "Bader charges", "method": {"name": "r²SCAN+rVV10, with Bader's analysis of the density", "program": "our DFT code", "known_error": "In our tests on over 100 crystals, our DFT code's and VASP's mean charges of an element differed by 0.01 e in the median, and by about 0.3 e at most, in perchlorates, where our DFT code's match a calculation with all the electrons."}, "notes": ["A Bader charge is not an oxidation state: in a salt it's usually smaller, and in an alloy it also counts how the atoms share the space.", "Our own script averages the atoms' charges, and gives any maximum of the density on a bond between two like atoms of a non-metal or metalloid to those atoms.", "The remaining notes are on the crystal's structure and ground state.", "r²SCAN leaves the 4f electron of trivalent Ce at the Fermi level, which can make an insulator a metal. A partly filled 4f shell has several states in r²SCAN, and a calculation can end in one that is up to 0.1 eV per atom above the lowest.", "r²SCAN+rVV10 can choose the wrong magnetic order, or give one to a crystal that really has none."], "caution": "The crystal's structure or ground state is in some doubt; see the notes after the results.", "values": {"mean_charges_e": {"Rb": 0.8, "La": 1.92, "Ce": 1.89, "S": -1.36}, "mean_basin_volumes_Å3": {"Rb": 28.5, "La": 21.6, "Ce": 20.9, "S": 35.4}}, "structure": {"cell": {"a": 8.566, "c": 22.802}, "sites": [["Rb", "3a", 0, 0, 0], ["Rb", "9e", 0.5, 0, 0], ["La", "9d", 0.5, 0, 0.5], ["Ce", "3b", 0, 0, 0.5], ["S", "6c", 0, 0, 0.2337], ["S", "18h", 0.1654, 0.8346, 0.5667]], "relaxed_in": "r²SCAN+rVV10", "starting_structure": "a calculated one from the Alexandria database"}, "ground_state": {"method": "r²SCAN+rVV10", "program": "our DFT code", "energy_above_hull_meV_per_atom": 0, "magnetic_order": "ferromagnetic", "kind_of_order_is_decided_in_this_method": false}, "notes_on_the_results": {"notes": ["The remaining notes are on the crystal's structure and ground state.", "The magnetic order is undecided, since the lowest states are too close to rank with confidence. The spins lie 8.6 Å or more apart and hardly couple, so they would be paramagnetic at all but the lowest temperatures.", "Beside the open 4f shell of trivalent Ce, the gap in r²SCAN+rVV10 usually opens at the 4f levels, and one of this size was typically a third of HSE06's in our tests."]}, "run_times": {"this_property": ["Our DFT code, r²SCAN+rVV10 single point with Bader charges (16 atoms, 108 k-points, spin-polarised): 39 s on 16 vCPUs (Intel Xeon)."]}}